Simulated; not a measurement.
{"material": "amorphous Ni₅₈Zr₃₅Si₇", "family": "amorphous metals", "design": {"base": "Ni", "second": "Si", "second_percent": 7, "third": "Zr", "third_percent": 35, "fourth": null, "fourth_percent": 0}, "nominal_atomic_percent": {"Ni": 58.0, "Si": 7.0, "Zr": 35.0}, "method": "One cell of this glass, which learned potentials quenched from the melt and DFT then relaxed. One cell's values scatter about the glass's. So fast a quench leaves more disorder than a real glass has, and the composition may really crystallise or unmix. VASP then calculated the cells in r²SCAN at one k-point, without spin. A cell counts as relaxed if no force is over 0.15 eV/Å. For the moduli, our DFT code relaxed the atoms of this cell further, to a tolerance of 0.01 eV/Å, in r²SCAN at one k-point, at VASP's volume and with spin treated as in VASP. No atom moved by more than 0.06 Å. Our DFT code then relaxed the atoms again under each of six strains, at ±1%. A cell gives no moduli if an atom then moves by over 0.15 Å. One k-point is coarse for a metal, so a finer mesh could move the moduli either way. The moduli are Voigt's averages, an upper bound. Neighbours are counted within the mean of their solid-angle shells, and their means are over the atoms. The mean bond length averages each kind of bond's median. The formation energy is from the elements' crystals and molecules, whose runs had their own cutoff and k-meshes, with no correction.", "check_against_measurements": {"summary": "Against measurements on amorphous metals, this method's mean error, and its root-mean-square error in a change, were: density 3% high and 9% (31 cases); Young's modulus 9% low and 17% (58 cases, and 2 with no value). Over amorphous materials of all sorts, they were 1% high and 2% for 50 bond lengths, and 1% high and 13% for 53 coordination numbers. No formation energy or thermal conductivity was compared. Magnetisations were compared almost only for alloys rich in Fe, Co and Ni. The spins start parallel, so a dilute alloy can keep a moment here and really be no ferromagnet, as Co₄₅Y₅₅ did, with 0.12 T. Moduli for which DFT relaxed the atoms under strain, as here, weren't compared with measurements. In those that were, a learned potential proposed how the atoms shift, which relaxes them less fully, and so gives stiffer values. So this record's method is probably further below measured moduli, on average, than that comparison shows.", "properties": {"density": {"bar": "missed, with an error in a change of 9%, against a bar of 5.5% and 80% for predicting no change", "least_change_taken_as_resolved": "10%"}, "Young's modulus": {"bar": "unchecked", "least_change_taken_as_resolved": "22%"}}}, "atoms_in_the_cell": {"Ni": 58, "Si": 7, "Zr": 35}, "density_g_per_cm3": 7.722, "youngs_modulus_gpa": 105.203, "mean_coordination": 11.96, "mean_bond_length_angstrom": 2.73, "formation_energy_ev_per_atom": -0.413, "bulk_modulus_gpa": 157.79, "shear_modulus_gpa": 37.874, "failures": [], "structure_from_the_learned_potential": {"cubic_cell_side_angstrom": 11.367, "positions_angstrom": {"Ni": [[9.614, 10.472, 3.868], [1.841, 0.479, 5.167], [4.052, 3.516, 3.223], [10.01, 8.261, 10.372], [8.375, 4.023, 8.353], [4.849, 7.948, 10.886], [5.104, 3.85, 7.355], [8.739, 10.137, 11.047], [8.559, 2.818, 5.931], [3.477, 4.068, 5.438], [11.218, 0.802, 2.867], [7.652, 6.138, 1.505], [2.783, 4.642, 7.65], [6.891, 9.995, 6.819], [10.737, 3.25, 4.616], [6.73, 10.341, 9.334], [2.71, 8.5, 9.922], [7.951, 8.479, 8.426], [1.03, 0.575, 7.587], [1.75, 2.725, 8.706], [8.192, 8.682, 1.853], [5.517, 5.604, 11.194], [2.981, 8.566, 3.435], [0.743, 9.867, 3.689], [2.716, 9.885, 7.899], [8.306, 11.167, 1.888], [10.459, 7.25, 6.234], [3.364, 4.025, 0.955], [5.363, 1.008, 10.179], [10.339, 8.829, 7.997], [1.368, 0.517, 0.809], [3.921, 1.266, 4.099], [0.229, 6.326, 10.218], [9.576, 4.967, 6.369], [3.905, 6.199, 9.226], [9.114, 2.043, 9.572], [3.05, 7.785, 6.041], [4.451, 10.108, 10.046], [5.757, 0.448, 5.578], [5.728, 5.467, 4.414], [7.158, 4.691, 6.404], [4.924, 11.141, 7.881], [0.152, 1.32, 9.858], [0.407, 4.818, 8.214], [8.31, 5.42, 10.68], [6.111, 0.865, 3.103], [5.161, 7.88, 4.815], [4.501, 10.428, 2.859], [1.116, 7.506, 4.676], [8.215, 0.399, 5.828], [7.329, 7.161, 3.614], [1.005, 4.708, 1.0], [0.809, 8.104, 0.161], [10.594, 3.544, 2.195], [1.927, 4.679, 10.06], [8.454, 3.716, 1.269], [0.286, 5.552, 3.171], [1.384, 2.746, 6.177]], "Si": [[1.635, 2.664, 11.347], [4.544, 6.003, 6.443], [7.642, 0.639, 10.484], [9.143, 9.566, 6.051], [7.077, 1.736, 1.32], [1.052, 7.689, 2.409], [2.232, 0.051, 2.966]], "Zr": [[4.078, 1.507, 1.303], [2.788, 0.551, 9.757], [7.046, 9.873, 4.067], [5.975, 2.907, 4.94], [2.837, 9.626, 0.922], [3.161, 5.986, 3.68], [5.361, 7.679, 2.115], [0.511, 9.981, 9.734], [9.944, 7.866, 3.919], [9.268, 11.083, 8.416], [0.737, 5.204, 5.655], [10.688, 9.775, 1.462], [10.582, 2.721, 7.592], [4.114, 3.48, 9.792], [10.168, 6.392, 1.114], [8.728, 4.905, 3.898], [1.586, 2.875, 3.177], [3.552, 1.72, 6.879], [7.399, 7.856, 10.821], [6.091, 10.398, 0.743], [4.97, 8.453, 8.05], [1.662, 7.121, 8.155], [9.598, 6.372, 8.555], [0.759, 9.501, 6.283], [7.034, 3.301, 10.535], [10.589, 3.982, 10.527], [6.824, 1.675, 7.806], [8.692, 1.807, 3.53], [6.387, 5.734, 8.696], [3.836, 10.169, 5.418], [2.874, 6.458, 0.288], [7.466, 7.234, 6.135], [10.034, 1.342, 0.589], [10.759, 0.715, 5.455], [5.953, 4.303, 1.981]]}}, "structure_relaxed_by_dft": {"cubic_cell_side_angstrom": 11.347, "positions_angstrom": {"Ni": [[9.626, 10.454, 3.866], [1.825, 0.414, 5.224], [4.078, 3.5, 3.242], [9.983, 8.146, 10.341], [8.336, 4.017, 8.286], [4.85, 7.983, 10.876], [5.166, 3.746, 7.364], [8.795, 10.108, 10.934], [8.547, 2.811, 5.939], [3.483, 4.003, 5.468], [11.2, 0.805, 2.88], [7.595, 6.098, 1.474], [2.901, 4.836, 7.652], [6.833, 9.945, 6.786], [10.699, 3.321, 4.647], [6.739, 10.311, 9.265], [2.689, 8.669, 9.926], [7.868, 8.368, 8.359], [0.951, 0.584, 7.611], [1.86, 2.769, 8.607], [8.156, 8.637, 1.797], [5.486, 5.628, 11.155], [3.006, 8.487, 3.342], [0.812, 9.828, 3.647], [2.64, 9.949, 7.866], [8.323, 11.119, 1.863], [10.424, 7.25, 6.223], [3.312, 4.037, 1.012], [5.376, 1.061, 10.209], [10.254, 8.812, 8.001], [1.364, 0.53, 0.846], [3.898, 1.245, 4.127], [0.175, 6.249, 10.274], [9.538, 4.986, 6.246], [3.875, 6.325, 9.272], [9.119, 2.031, 9.463], [3.001, 7.561, 6.194], [4.501, 10.142, 10.078], [5.706, 0.353, 5.525], [5.774, 5.429, 4.276], [7.116, 4.694, 6.349], [4.882, 11.082, 7.858], [0.214, 1.472, 9.857], [0.523, 4.813, 8.303], [8.32, 5.418, 10.651], [6.117, 0.864, 3.071], [5.136, 7.851, 4.822], [4.518, 10.4, 2.904], [1.146, 7.541, 4.657], [8.176, 0.405, 5.751], [7.366, 7.145, 3.563], [0.989, 4.878, 1.113], [0.81, 8.082, 0.139], [10.684, 3.366, 2.141], [1.934, 4.635, 10.16], [8.475, 3.714, 1.285], [0.19, 5.521, 3.278], [1.391, 2.719, 6.116]], "Si": [[1.567, 2.709, 0.179], [4.693, 5.914, 6.351], [7.663, 0.619, 10.422], [9.074, 9.531, 5.996], [7.08, 1.716, 1.243], [1.038, 7.597, 2.386], [2.232, 0.102, 2.995]], "Zr": [[4.093, 1.511, 1.335], [2.768, 0.572, 9.791], [7.017, 9.839, 4.017], [5.977, 2.852, 4.929], [2.819, 9.628, 0.965], [3.185, 5.929, 3.679], [5.365, 7.669, 2.12], [0.4, 10.054, 9.745], [9.934, 7.854, 3.917], [9.219, 11.1, 8.27], [0.849, 5.257, 5.754], [10.642, 9.708, 1.472], [10.623, 2.829, 7.545], [4.12, 3.527, 9.777], [10.083, 6.442, 1.142], [8.708, 4.895, 3.806], [1.596, 2.91, 3.313], [3.544, 1.655, 6.871], [7.383, 7.863, 10.779], [6.102, 10.391, 0.734], [4.913, 8.437, 8.028], [1.511, 7.244, 8.307], [9.595, 6.283, 8.47], [0.682, 9.5, 6.272], [7.064, 3.269, 10.438], [10.553, 3.946, 10.568], [6.756, 1.564, 7.771], [8.679, 1.802, 3.465], [6.371, 5.753, 8.671], [3.75, 10.018, 5.403], [2.908, 6.5, 0.311], [7.442, 7.176, 6.082], [10.004, 1.298, 0.569], [10.732, 0.784, 5.425], [5.933, 4.266, 1.904]]}}, "run_times": ["tight r²SCAN relaxation in our DFT code, 6 runs (100 atoms): 29 to 117 s each on 16 vCPUs (AMD EPYC, Intel Xeon).", "r²SCAN relaxations in our DFT code at a strain of each sign, 32 runs (100 atoms): 49 to 153 s each on 16 vCPUs (AMD EPYC, Intel Xeon)."]}